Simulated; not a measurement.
{"formula": "KNaPtF6", "space_group": "P312", "property": "relaxed structure and formation energy", "method": {"name": "r²SCAN", "program": "our DFT code", "known_error": "On oxides and halides in our tests, it missed measured formation enthalpies by 0.07 eV per atom and volumes by 1% on average. Its competing phases and elements may have used any of our builds. Put on one zero, their energies agreed within 0.13 meV per atom in nine of ten, but about one magnetic run in fifty ended in another state."}, "notes": ["A learned potential took the relaxation's first steps, and DFT finished it. No distortion of lower symmetry was looked for, except any that an order of spins or orbitals brings, so the crystal may be unstable against one.", "The values with spin–orbit coupling rest on a further run, with no atom moved. All the others leave it out. In our tests on six compounds, our DFT code and VASP differed by 0.01 eV per atom on average in the coupling's effect on the formation energy.", "The hull is built from a list of measured and predicted phases of these elements, in the same method. Most of those were relaxed by a learned potential and then loosely by DFT, which in a few left the potential's cell as it was.", "In our tests the cohesive energies of 22 transition metals missed by 0.4 eV per atom on average, and a compound carries its elements' errors in proportion.", "The formation energy is relative to bcc K, bcc Na, fcc Pt and F₂ molecules.", "Our list of phases has no other structure of this formula, so none was compared.", "In our tests on compounds of Rh, Ir, Pd, Pt or Au with oxygen or a halogen, the gap in r²SCAN was typically 30 to 50% narrower than HSE06's, which may itself be too wide.", "With spin–orbit coupling a gap in r²SCAN is usually too narrow, so it needn't be nearer the real one than the gap without."], "structure": {"cell": {"a": 5.666, "c": 5.498}, "sites": [["K", "1a", 0, 0, 0], ["Na", "1d", "1/3", "2/3", 0.5], ["Pt", "1f", "2/3", "1/3", 0.5], ["F", "6l", 0.386, 0.0454, 0.6987]], "relaxed_in": "r²SCAN", "before_relaxation": {"source": "a calculated one from the Alexandria database", "space_group": "P312", "cell": {"a": 5.801, "c": 5.45}, "sites": [["K", "1a", 0, 0, 0], ["Na", "1d", "1/3", "2/3", 0.5], ["Pt", "1f", "2/3", "1/3", 0.5], ["F", "6l", 0.3882, 0.0464, 0.7026]]}}, "values": {"formation_energy_eV_per_atom": -2.325, "energy_above_hull_meV_per_atom": 20, "cohesive_energy_eV_per_atom": 3.76, "band_gap_eV": 3.37, "gap_is_direct": true, "least_direct_gap_eV": 3.37, "density_g_per_cm3": 4.03, "volume_Å3_per_atom": 16.98, "magnetic_order": "none", "formation_energy_with_spin_orbit_eV_per_atom": -2.341, "band_gap_with_spin_orbit_eV": 3.1, "least_direct_gap_with_spin_orbit_eV": 3.1, "dimensions_of_bonding": 3, "is_polar": false, "nearest_neighbours_Å": {"Pt–F": 1.95, "Na–F": 2.29, "K–F": 2.65}, "neighbours": {"K": "6 F at 2.65 Å [KF₆ octahedron, angles 85 to 102°]", "Na": "6 F at 2.29 Å [NaF₆ octahedron, angles 72 to 99°]", "Pt": "6 F at 1.95 Å [PtF₆ octahedron]", "F": "1 Pt at 1.95 Å, 1 Na at 2.29 Å and 1 K at 2.65 Å"}, "shortest_distances_of_other_pairs_Å": {"Na–Pt": 3.27}, "lowest_mixture_of_other_formulas": [{"formula": "K2PtF6", "space_group": "P-3m1", "share_of_atoms": 0.5, "formation_energy_eV_per_atom": -2.384, "structure_is_from": "the Materials Project"}, {"formula": "Na2PtF6", "space_group": "P321", "share_of_atoms": 0.5, "formation_energy_eV_per_atom": -2.306, "structure_is_from": "the Materials Project"}], "energy_above_that_mixture_meV_per_atom": 20}, "notes_on_the_results": {"notes": ["Through its 6 F, Na shares edges with 3 Pt. Through its 6 F, Pt shares edges with 3 Na. That count leaves out K.", "No moments survive from a start with parallel spins.", "The band gap is direct, at L."]}, "run_times": {"relaxation_and_ground_state": ["The learned potential PET-MAD, first guess at the structure, which DFT may not use (9 atoms): 11 s on 4 vCPUs (Intel Xeon).", "Our DFT code, r²SCAN single point, 3 runs (9 atoms): from 6 s (4×4×4 k-mesh) to 21 s (7×7×7 k-mesh) on 4 vCPUs, summing to 36 s.", "Our DFT code, r²SCAN relaxation (9 atoms, 4×4×4 k-mesh, 5 steps): 16 s on 4 vCPUs (Intel Xeon).", "Our DFT code, r²SCAN single point with band energies, 2 runs (9 atoms, 80 k-points): 8 s (bands at 18 k-points) and 21 s (bands at 66 k-points) on 4 vCPUs.", "Our DFT code, r²SCAN+SOC single point with band energies (9 atoms, 4×4×4 k-mesh, bands at 9 k-points): 14 s on 4 vCPUs (AMD EPYC).", "Our DFT code, r²SCAN+SOC single point with band energies (9 atoms, 4×4×4 k-mesh, with a search for the band edges over many further k-points): 8 s on 16 vCPUs (AMD EPYC).", "Together these used 9.2 vCPU-minutes."]}}